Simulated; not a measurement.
{"formula": "RhSnTe", "space_group": "P2_1/c", "property": "band gap under pressure", "method": {"name": "r²SCAN, from cells of slightly less and more volume with the shape and atoms relaxed, at 0 K", "program": "dft", "known_error": "In our tests of r²SCAN on nine mostly stiff crystals without moments, the gap's dE/d ln V was on average 1.0 eV from the measured one and its dE/dP 7 meV per GPa, though a soft crystal's error per GPa can be many times that."}, "notes": ["The slopes leave out spin–orbit coupling, which can change them."], "caution": "Some of these results are doubtful; see the notes after them.", "values": {"gap_slope_with_pressure_meV_per_GPa": 5.4, "gap_slope_with_log_volume_eV": -0.54, "least_direct_gap_slope_with_log_volume_eV": -0.52, "hydrostatic_bulk_modulus_GPa": 101}, "structure": {"cell": {"a": 6.723, "b": 6.642, "c": 6.815, "beta": 116.92}, "sites": [["Rh", "4e", 0.234, 0.0024, 0.2162], ["Sn", "4e", 0.1506, 0.6517, 0.3344], ["Te", "4e", 0.3441, 0.1283, 0.6316]], "relaxed_in": "r²SCAN", "starting_structure": "a calculated one from the Open Quantum Materials Database"}, "ground_state": {"method": "r²SCAN", "program": "dft", "energy_above_hull_meV_per_atom": 0, "band_gap_eV": 0.24, "band_gap_with_spin_orbit_eV": 0.21, "magnetic_order": "none"}, "notes_on_the_results": {"notes": ["With 1% less and more volume (steps of 0.01 in ln V), and the shape and atoms relaxed, the pressure changes by +1.03 and −0.98 GPa, which is a bulk modulus of 101 GPa. Each 1% of volume changes a by 0.32%, b by 0.27% and c by 0.31%, and the angles too.", "The r²SCAN gap changes by +6 meV when squeezed and by −5 meV when stretched, so dE/d ln V is −0.54 eV and dE/dP is 5.4 meV per GPa.", "The least direct gap changes by +5 meV when squeezed and by −5 meV when stretched, so its dE/d ln V is −0.52 eV and its dE/dP is 5.2 meV per GPa.", "A slope of under 1 eV in the volume is within the method's error, so even its sign is unsure.", "The remaining notes are on the crystal's structure and ground state.", "Learned potentials relaxed some other structures of this formula and put them higher, and DFT didn't calculate them, so one may still be lower.", "In r²SCAN, a gap as narrow as this crystal's is often half the real one, or less."]}, "run_times": {"this_property": ["r²SCAN relaxation in a fixed cell, 7 runs (12 atoms, 144 k-points): from 11 s (1 step) to 28 s (5 steps) on 16 vCPUs (AMD EPYC), summing to 2.2 min.", "r²SCAN single point with band energies, 3 runs (12 atoms, 96 k-points, bands at 156 k-points): 20 s each on 16 vCPUs (AMD EPYC), summing to 60 s.", "Together these used 51 vCPU-minutes."]}}